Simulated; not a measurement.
{"formula": "Ag2HgGeSeS3", "space_group": "Cm", "property": "phonon spectrum", "method": {"name": "harmonic phonons by finite displacements in r²SCAN", "program": "The DFT code for the forces and phonopy 4.13 for the dynamical matrices, with our own scripts for the force constants, their interpolation and the sums", "known_error": "In our tests of r²SCAN on insulators without moments, the highest optical frequency at Γ, without any longitudinal shift, was typically 1.3% from the measured one (91 crystals) and the entropy at 298 K 1.2% (62), with nine in ten within about 6 and 4%, but one soft polar mode was 30% too low. Those tests had phonopy's usual interpolation, and not this one, which hasn't been tested against measurement. It's least sure for the softest sound waves, which it can make too stiff or too soft, and so for the displacements, above all in layers, chains or molecules."}, "notes": ["The force constants are from frozen waves at 6 distinct wavevectors, on a superlattice that is at least 11 Å across.", "The LO–TO splitting is from Born charges and ε∞ found by perturbation theory with r²SCAN.", "The optical frequencies at Γ are without the shift of the longitudinal modes.", "The sums over the modes are given whether or not the crystal survives to each temperature, and leave out anharmonicity and thermal expansion.", "An instability between the calculated wavevectors could be missed, as could a weak one to a uniform strain.", "The Debye temperature is that of a Debye spectrum with the same mean frequency, and can lie far from the usual one, which rests on the sound waves.", "Wavevectors q are in the reciprocal axes of the conventional cell.", "The values leave out spin–orbit coupling.", "The remaining notes are on the crystal's structure and ground state.", "r²SCAN puts Cu's and Ag's filled d levels too high, so such a compound's gap is typically 0.6 to 1.1 eV too narrow, and can close."], "values": {"has_imaginary_modes": false, "highest_frequency_cm-1": 384, "optical_frequencies_at_gamma_cm-1": [19, 25, 42, 43, 57, 63, 108, 109, 127, 153, 172, 214, 220, 225, 232, 253, 259, 263, 343, 345, 367], "highest_longitudinal_frequency_at_gamma_cm-1": 384, "frequencies_at_zone_boundary_cm-1": {"q = (1/2, 1/2, 1/2)": [16, 27, 33, 37, 39, 53, 58, 65, 87, 111, 123, 129, 148, 161, 205, 222, 235, 240, 245, 259, 265, 343, 361, 372], "q = (1/2, 1/2, 0)": [17, 28, 31, 35, 42, 53, 59, 64, 82, 112, 127, 129, 148, 160, 206, 217, 231, 243, 249, 260, 266, 344, 363, 367], "q = (1, 0, 1/2)": [19, 27, 29, 30, 37, 49, 49, 63, 86, 110, 133, 136, 141, 165, 205, 210, 225, 242, 244, 259, 273, 347, 350, 373], "q = (0, 0, 1/2)": [19, 23, 25, 30, 32, 37, 54, 61, 90, 104, 123, 131, 153, 167, 217, 219, 228, 233, 256, 256, 260, 346, 348, 378], "q = (1, 0, 0)": [23, 27, 28, 30, 33, 46, 52, 63, 83, 116, 123, 137, 141, 160, 204, 217, 234, 241, 248, 257, 268, 349, 350, 374]}, "dispersion_cm-1": {"(ζ, 0, 0)": {"ζ = 0": [0, 0, 0, 19, 27, 43, 43, 57, 63, 109, 115, 129, 153, 173, 214, 225, 225, 232, 256, 263, 269, 345, 352, 367], "ζ = 1/4*": [17, 18, 21, 30, 40, 40, 49, 60, 63, 113, 114, 129, 152, 170, 216, 223, 223, 237, 255, 258, 269, 347, 353, 367], "ζ = 1/2*": [19, 24, 26, 34, 36, 50, 58, 64, 78, 112, 122, 129, 148, 165, 213, 222, 224, 244, 247, 253, 269, 350, 354, 368], "ζ = 3/4*": [20, 26, 28, 34, 34, 51, 54, 64, 83, 115, 125, 135, 140, 163, 207, 220, 230, 241, 244, 259, 267, 350, 351, 371], "ζ = 1": [23, 27, 28, 30, 33, 46, 52, 63, 83, 116, 123, 137, 141, 160, 204, 217, 234, 241, 248, 257, 268, 349, 350, 374]}, "(0, ζ, 0)": {"ζ = 0": [0, 0, 0, 20, 25, 42, 44, 57, 64, 108, 122, 127, 153, 172, 218, 220, 232, 234, 253, 259, 265, 343, 367, 370], "ζ = 1/4*": [16, 18, 22, 26, 36, 45, 45, 56, 66, 109, 121, 130, 151, 171, 215, 218, 224, 241, 256, 258, 266, 342, 366, 371], "ζ = 1/2*": [20, 26, 27, 32, 41, 50, 53, 61, 75, 111, 120, 135, 147, 165, 205, 218, 224, 245, 253, 260, 268, 341, 363, 371], "ζ = 3/4*": [22, 27, 29, 32, 37, 48, 52, 64, 81, 115, 122, 139, 141, 161, 203, 218, 229, 246, 249, 258, 268, 344, 357, 372], "ζ = 1": [23, 27, 28, 30, 33, 46, 52, 63, 83, 116, 123, 137, 141, 160, 204, 217, 234, 241, 248, 257, 268, 349, 350, 374]}, "(0, 0, ζ)": {"ζ = 0": [0, 0, 0, 19, 25, 43, 44, 58, 63, 109, 110, 131, 153, 173, 214, 220, 225, 233, 259, 260, 263, 344, 345, 378], "ζ = 1/8*": [10, 11, 19, 21, 28, 41, 46, 57, 63, 111, 111, 131, 153, 172, 215, 220, 225, 233, 258, 260, 263, 344, 346, 378], "ζ = 1/4*": [18, 19, 22, 26, 35, 36, 54, 61, 62, 112, 116, 130, 153, 170, 217, 220, 225, 233, 257, 260, 260, 345, 347, 377], "ζ = 3/8*": [20, 22, 25, 28, 31, 37, 55, 61, 79, 109, 121, 130, 153, 168, 217, 219, 227, 233, 256, 258, 260, 345, 348, 377], "ζ = 1/2": [19, 23, 25, 30, 32, 37, 54, 61, 90, 104, 123, 131, 153, 167, 217, 219, 228, 233, 256, 256, 260, 346, 348, 378]}}, "density_of_states": {"bin_width_cm-1": 20, "percent_of_modes": [4, 16, 10, 5, 3, 5, 8, 4, 4, 0, 7, 8, 9, 6, 0, 0, 0, 7, 5, 0]}, "mean_frequency_cm-1": 159, "mean_frequency_by_element_cm-1": {"Ag": 68, "Hg": 53, "Ge": 198, "Se": 145, "S": 246}, "debye_temperature_of_the_mean_frequency_K": 305, "widest_gap_cm-1": 67, "branch_groups": [{"branches": 9, "range_cm-1": [0, 90], "kinetic_energy_percent": {"Ag": 54, "Hg": 29}}, {"branches": 4, "range_cm-1": [104, 153], "kinetic_energy_percent": {"Se": 33, "Ge": 28, "Ag": 19, "S": 15}}, {"branches": 1, "range_cm-1": [160, 175], "kinetic_energy_percent": {"Se": 63, "Ge": 12, "S": 11}}, {"branches": 7, "range_cm-1": [202, 273], "kinetic_energy_percent": {"S": 78}}, {"branches": 3, "range_cm-1": [340, 384], "kinetic_energy_percent": {"S": 75, "Ge": 25}}], "zero_point_energy_meV_per_atom": 29.5, "vibrational_free_energy_meV_per_atom": {"50 K": 27, "100 K": 20, "200 K": -7, "298 K": -44, "600 K": -201, "1000 K": -469}, "vibrational_entropy_J_per_K_mol_atoms": {"50 K": 9.6, "100 K": 18.7, "200 K": 32.0, "298 K": 41.0, "600 K": 57.8, "1000 K": 70.4}, "isochoric_heat_capacity_J_per_K_mol_atoms": {"50 K": 10.2, "100 K": 16.3, "200 K": 21.6, "298 K": 23.3, "600 K": 24.5, "1000 K": 24.8}, "isochoric_specific_heat_at_298_K_J_per_g_K": 0.281, "mean_on_site_force_constant_N_per_m": {"Ag": 47, "Hg": 58, "Ge": 220, "Se": 117, "S": 128}, "rms_displacement_along_one_axis_at_298_K_Å": {"Ag": 0.224, "Hg": 0.186, "Ge": 0.108, "Se": 0.155, "S": 0.139}, "rms_displacement_along_one_axis_at_0_K_Å": {"Ag": 0.06, "Hg": 0.049, "Ge": 0.043, "Se": 0.048, "S": 0.055}, "rms_displacement_by_axis_at_298_K_Å": {"Ag": {"a": 0.205, "b": 0.264, "c": 0.196}, "Hg": {"a": 0.167, "b": 0.179, "c": 0.184}, "Ge": {"a": 0.106, "b": 0.106, "c": 0.11}, "Se": {"a": 0.122, "b": 0.203, "c": 0.14}, "S": {"a": 0.144, "b": 0.134, "c": 0.133}}}, "structure": {"cell": {"a": 8.126, "b": 7.978, "c": 7.123, "beta": 124.17}, "sites": [["Ag", "4b", 0, 0.2253, 0], ["Hg", "2a", 0.4688, 0, 0.4895], ["Ge", "2a", 0.9711, 0, 0.4808], ["Se", "2a", 0.3238, 0, 0.7404], ["S", "2a", 0.8569, 0, 0.7018], ["S", "4b", 0.369, 0.2762, 0.2513]], "relaxed_in": "r²SCAN", "starting_structure": "a calculated one from the Open Quantum Materials Database"}, "ground_state": {"method": "r²SCAN", "program": "dft", "energy_above_hull_meV_per_atom": 14, "magnetic_order": "none"}, "notes_on_the_results": {"notes": ["For the interpolation, each force constant, apart from the dipoles' part, which is summed by Ewald's method, is shared among its pair's periodic images, with weights that fall as the seventh power of their distance, and the shares are then adjusted to meet Born and Huang's conditions of rotational invariance and zero stress. That leaves the modes at the superlattice's own wavevectors as they were calculated.", "The zone's boundary is listed only where a wave doubles the cell. The softest mode there has 54% of its kinetic energy on Ag and 31% on Hg. Ag moves furthest.", "The dispersion's lines are in the reciprocal axes of the conventional cell, and run from Γ up to the wave that doubles the primitive cell. A point with * is interpolated, which is least sure for the lowest branches, and can make a real mode imaginary, or an imaginary one real. At ζ = 0 the longitudinal modes have their shift for that direction."]}, "run_times": {"this_property": ["r²SCAN single point (8 atoms, 288 k-points): 1.8 min on 4 vCPUs (Intel Xeon).", "r²SCAN single point, 120 runs: from 14 s (8 atoms, 288 k-points) to 49 s (16 atoms, 144 k-points) on 16 vCPUs, summing to 61 min.", "r²SCAN DFPT permittivity and Born charges with their ground state (8 atoms, 200 k-points, further k-points of its own for the field's response): 87 s on 16 vCPUs (AMD EPYC).", "phonopy, phonon spectrum and thermal properties from given force constants (8 atoms): 2 s on 4 vCPUs (Intel Xeon).", "phonopy, phonon spectrum and thermal properties from given force constants (8 atoms): 12 s on 1 vCPU (Intel Xeon).", "phonopy, phonon density of states from given force constants (8 atoms): 5 s on 1 vCPU (Intel Xeon).", "phonopy, phonon dispersion from given force constants (8 atoms): 1 s on 1 vCPU (Intel Xeon).", "Together these used 17 vCPU-hours."]}}